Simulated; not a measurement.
{"formula": "Ca3Al3NbSi2O14", "space_group": "P321", "property": "surface energy and band edges", "of": {"face": "(1 1 -2 1)", "terminations": ["half a plane of O, with O at 0.27 Å and SiO2 at 0.75 Å beneath it as cut", "half a plane of O, with O at 0.23 Å beneath it as cut"]}, "method": {"name": "r²SCAN on a slab", "program": "dft"}, "notes": ["The cut leaves half of one plane on each side, and a face that ends in a whole plane can have very different values.", "The cut breaks 9.1 Ca–O (2.36 to 2.84 Å), 3.4 Al–O (1.76 to 1.78 Å), 1.1 Nb–O (1.98 Å) and 1.1 Si–O (1.64 Å) bonds per nm², for the two new faces together.", "The slab's two sides differ, so its energy and stress are their means, and any pair of numbers is in the order of the terminations.", "The slab is bare and stoichiometric. A learned potential (PET-OMat) chose its cut.", "The remaining notes are on the crystal's structure and ground state.", "In a wide-gap oxide of Ti, V, Nb, Ta, Mo or W, the gap in r²SCAN is typically 0 to 15% below the measured edge of absorption, by our tests."], "caution": "Some of these results are doubtful; see the notes after them.", "values": {"mean_surface_energy_J_per_m2": null, "ionisation_energy_eV": null, "electron_affinity_eV": null}, "structure": {"cell": {"a": 8.011, "c": 4.911}, "sites": [["Ca", "3e", 0.4232, 0, 0], ["Al", "3f", 0.7435, 0, 0.5], ["Nb", "1a", 0, 0, 0], ["Si", "2d", "1/3", "2/3", 0.4558], ["O", "2d", "1/3", "2/3", 0.7812], ["O", "6g", 0.0905, 0.2269, 0.7579], ["O", "6g", 0.155, 0.6835, 0.3197]], "relaxed_in": "r²SCAN", "starting_structure": "a calculated one from the Materials Cloud three-dimensional crystals database, as copied in the data set Massive Atomic Diversity", "slab": {"atoms": 138, "thickness_A": 18.6, "surface_cell": {"a": 9.4, "b": 9.4, "gamma": 95.2}}}, "ground_state": {"method": "r²SCAN", "program": "dft", "energy_above_hull_meV_per_atom": 17, "magnetic_order": "none"}, "notes_on_the_results": {"notes": ["As cut, the slab has an electric field inside, from a polar cut or from charge that passes between its sides, and it wasn't relaxed. Another termination of this face needn't have one. Such a field tilts a slab's levels, and makes its energy depend on its thickness. So its figures are unreliable, and none is given as a value."], "on_the_method": {"known_error": "None applies, since it gives no value."}}, "run_times": {"this_property": ["The learned potential PET-OMat, first guess at the structure, which DFT may not use (23 atoms): 12 s on 4 vCPUs (Intel Xeon).", "The learned potential PET-OMat, screening and relaxations of candidate slabs, 5 runs (at most 128 atoms): from 2.2 min (1 face) to 14 min (13 faces) on 16 vCPUs, summing to 24 min.", "r²SCAN relaxation in a fixed cell, 6 runs (cell with vacuum): from 31 s (46 atoms, 8 k-points, 6 steps) to 2.3 min (138 atoms, 4 k-points, 9 steps) on 16 vCPUs (AMD EPYC), summing to 7.3 min.", "r²SCAN single point, 22 runs: from 22 s (23 atoms, 686 k-points) to 9.2 min (138 atoms, 36 k-points, cell with vacuum) on 16 vCPUs (AMD EPYC), summing to 60 min.", "r²SCAN single point, 7 runs: from 12 s (23 atoms, 45 k-points) to 52 s (23 atoms, 108 k-points) on 4 vCPUs (AMD EPYC), summing to 3.5 min.", "r²SCAN single point with band energies, 3 runs (cell with vacuum): from 73 s (69 atoms, 15 k-points, bands at 22 k-points) to 3.3 min (138 atoms, 9 k-points, bands at 14 k-points) on 16 vCPUs (AMD EPYC), summing to 7.4 min.", "r²SCAN single point with band energies, 2 runs (23 atoms, 36 k-points, bands at 1 k-point): 12 to 18 s each on 4 vCPUs (AMD EPYC).", "HSE06 single point with band energies (23 atoms, 36 k-points, bands at 5 k-points): 55 s on 16 vCPUs (Intel Xeon).", "HSE06 single point (46 atoms, 6 k-points, cell with vacuum): 5.7 min on 16 vCPUs (AMD EPYC).", "Together these used 28 vCPU-hours.", "These runs were for 7 cuts of its faces together."]}}